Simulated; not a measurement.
{"formula": "Fe5Pd6Cu", "space_group": "Immm", "property": "magnetic ground state among collinear orders", "method": {"name": "r²SCAN", "program": "dft", "known_error": "On metals of V to Ni other than oxides and halides in our tests, it told rightly whether a magnet has a net moment or is an antiferromagnet in 82 of 96, made strong magnets' net moments 14% too large on average, and gave moments to 13 of 22 that have no magnetic order. Its competing phases and elements may have used any of our builds. Put on one zero, their energies agreed within 0.13 meV per atom in nine of ten, but about one magnetic run in fifty ended in another state."}, "notes": ["The moments are spins alone, and a site's is that within a sphere whose radius is about 0.4 of its atom's shortest bond.", "A label such as Fe1 counts that element's sites, in the structure's order.", "Moments that are too large can reverse the polarisation's sign, as they do in iron.", "r²SCAN puts the magnetic metals Cr, Fe and Co too low in energy beside many of their compounds, so one that has been made can seem unstable, most of all where that element is among its competing phases.", "In our tests r²SCAN made most magnetic metals' net moments too large, a few by over half. A weak moment can be several times too large, and even a large one may not be real."], "caution": "Some of these results are doubtful; see the notes after them.", "structure": {"cell": {"a": 3.866, "b": 7.301, "c": 11.614}, "sites": [["Fe", "2a", 0, 0, 0], ["Fe", "4i", 0, 0, 0.3275], ["Fe", "4j", 0.5, 0, 0.1602], ["Pd", "4h", 0, 0.241, 0.5], ["Pd", "8l", 0, 0.254, 0.167], ["Cu", "2d", 0.5, 0, 0.5]], "relaxed_in": "r²SCAN", "starting_structure": "a calculated one from the Alexandria database"}, "values": {"magnetic_order": "ferromagnetic", "kind_of_order_is_decided_in_this_method": true, "net_moment_μB_per_formula_unit": 18.06, "magnetisation_T": 1.28, "site_moments_μB": {"Fe1": 3.28, "Fe2": 3.39, "Fe3": 3.26, "Pd1": 0.34, "Pd2": 0.35, "Cu": 0.05}, "spin_polarisation_at_fermi_level_percent": -53, "list_of_orders": [{"order": "parallel spins", "energy_meV_per_magnetic_atom": 0}, {"order": "spins opposed in none of the Fe1–Fe3 pairs at 2.68 Å, half of the Fe2–Fe3 pairs at 3.65 Å and none of the Fe1–Fe2 pairs at 3.80 Å", "energy_meV_per_magnetic_atom": 53}, {"order": "spins opposed in none of the Fe1–Fe3 pairs at 2.68 Å, all of the Fe2–Fe3 pairs at 3.65 Å and none of the Fe1–Fe2 pairs at 3.80 Å", "energy_meV_per_magnetic_atom": 77}, {"order": "spins opposed in all of the Fe1–Fe3 pairs at 2.68 Å, all of the Fe2–Fe3 pairs at 3.65 Å and none of the Fe1–Fe2 pairs at 3.80 Å", "energy_meV_per_magnetic_atom": 131}]}, "ground_state": {"method": "r²SCAN", "program": "dft", "energy_above_hull_meV_per_atom": 19}, "notes_on_the_results": {"notes": ["By their coarse meshes of k-points, the list's energies can be several meV off.", "The polarisation is averaged over about 0.1 eV, and is negative since it favours the minority spin.", "This is the lowest state found from 25 collinear starts. The list's distances and energies, per Fe, are from rougher runs with fewer k-points, on the structure relaxed from parallel spins. With the two compared states relaxed and with the full k-points, the best other state lies 51 meV per Fe higher. The list leaves out further states, from +78 up."]}}